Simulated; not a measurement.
{"formula": "CsK5F6", "space_group": "C2/m", "property": "effective masses", "method": {"name": "r²SCAN without spin–orbit coupling or phonons, as the bare bands' conductivity masses, averaged over each edge's carriers at 300 K", "program": "The DFT code and BoltzTraP2 26.3.1", "known_error": "We have no test on bands as narrow as its holes', whose masses depend strongly on the functional, and whose real carriers often hop as small polarons, while in our tests the electrons' masses of 12 semiconductors were 8% off HSE06's."}, "notes": ["A carrier's mass is the harmonic mean over directions.", "The distance to the next band is the least at one k-point, among the states within 0.1 eV of the edge.", "Values are capped at 50 mₑ. A heavier mass is only rough, and the interpolation's noise can make it far too light.", "Coordinates of k are in the reciprocal axes of the conventional cell.", "The remaining notes are on the crystal's structure and ground state.", "The gap of a halide in r²SCAN is typically 25 to 35% too narrow, by our tests."], "values": {"electron_mass_mₑ": 0.52, "electron_masses_by_direction_mₑ": {"along b": 0.53, "across that direction": 0.52}, "electron_density_of_states_mass_mₑ": 0.52, "effective_density_of_conduction_states_at_300_K_per_cm3": 9.4e+18, "conduction_bottom_at": "Γ", "distance_to_the_next_conduction_band_eV": 1.73, "hole_mass_mₑ": 20, "hole_masses_by_direction_mₑ": {"along [10−1]": 8.3, "along [101]": 44, "along b": "over 50"}, "hole_density_of_states_mass_mₑ": 36, "effective_density_of_valence_states_at_300_K_per_cm3": 5.4e+21, "valence_top_at": "zone-boundary point k = (0.5, 0.5, −0.5)", "distance_to_the_next_valence_band_eV": 0.0}, "structure": {"cell": {"a": 6.683, "b": 11.56, "c": 6.665, "beta": 109.62}, "sites": [["Cs", "2a", 0, 0, 0], ["K", "2d", 0, 0.5, 0.5], ["K", "4g", 0, 0.3332, 0], ["K", "4h", 0, 0.1655, 0.5], ["F", "4i", 0.2663, 0, 0.7378], ["F", "8j", 0.2358, 0.3224, 0.7419]], "relaxed_in": "r²SCAN", "starting_structure": "a calculated one from the Alexandria database"}, "ground_state": {"method": "r²SCAN", "program": "dft", "energy_above_hull_meV_per_atom": 19, "magnetic_order": "none"}, "notes_on_the_results": {"notes": ["Holes, whose edge lies at the zone-boundary point k = (0.5, 0.5, −0.5): 8.32 mₑ along [10−1], 43.8 along [101] and 120 along b, with a harmonic mean of 19.8. Their density-of-states mass, with all bands and valleys, is 35.9 mₑ. At the edge's own wavevector, the next band lies 0.04 eV lower. Among the states within 0.1 eV of the edge, that vertical distance falls to zero.", "The interpolation failed our checks on a uniform k-mesh of 252 points, so these masses are from one of 600, with any finer points near the band edges."]}, "run_times": {"this_property": ["r²SCAN single point with band energies, 10 runs (12 atoms, 36 k-points): from 6 s (bands at 300 k-points) to 25 s (bands at 793 k-points) on 16 vCPUs, summing to 2.3 min.", "r²SCAN single point with band energies (12 atoms, 36 k-points, bands at 1 k-point): 8 s on 4 vCPUs (Intel Xeon).", "BoltzTraP2, band interpolation and Boltzmann transport, 2 runs (12 atoms, 14 bands): 17 s (414 irreducible k-points) and 34 s (1,705 irreducible k-points) on 4 vCPUs (Intel Xeon).", "Together these used 41 vCPU-minutes."]}}